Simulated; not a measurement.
{"step": "CH3CH2CH2* → CH3CHCH2* + H*", "face": "C54-TiSi₂(111)", "about": "Part of a network of reactions for the thermal atomic layer deposition of TiSi2 on itself. The slab was cut from the crystal at rev-vdW-DF2's lattice (a = 4.805, b = 8.267, c = 8.541 Å), and is 6.9 Å thick, with its lowest 42% of atoms held and Si outermost. In rev-vdW-DF2 it had the lowest surface energy of 26 endings of 9 low-index faces that aren't polar, each in its smallest cell, at chemical potentials midway between those of the film's equilibria with its two neighbouring solids. In rev-vdW-DF2's tests of this slab with Cl, CO and an adatom, a finer k-mesh than the energies' moved an energy of adsorption by up to 0.01 eV (1.1%), a wider cell (where the site was the same) by 0.006 eV (0.5%), and more held layers by 0.04 eV (3.5%), where the percentages are of those energies' mean size. The film is taken to be this form of the crystal, though it may grow in another, or be amorphous.", "method": "Plane-wave PAW DFT in our DFT code. rev-vdW-DF2 made the structures and vibrations, from starts that learned potentials proposed, and r²SCAN+rVV10, optB88-vdW and RPBE are single points on those structures. optB88-vdW is close kin to rev-vdW-DF2, so their agreement shows little, and RPBE has no dispersion, so it binds large fragments too weakly. A star marks what is adsorbed. Each fragment is alone in its cell on a clean face, where a film that grows is crowded and rough. Energies are electronic, with no zero-point energy unless they say so. The slab is Ti24Si48, with its lowest 30 atoms held, in a cell of 1.36 nm² by 25 Å, with a dipole correction. Its k-mesh is 2×2 shifted for structures and 3×3 for energies, which are extrapolated from a Gaussian smearing of 0.2 eV. Each energy had a search for lower electronic states. rev-vdW-DF2's also tested for a magnet, and the other methods have spin only where it found one. Wavenumbers are with the slab held still, so by the reduced mass the stretch of a bond to one of its atoms is too low, by up to about half where that atom is much the lighter. Reactants and products are each at their lowest found, and apart, from runs that aren't among those timed here. Atoms count as bonded within 1.22 times the sum of their covalent radii plus 0.1 Å, and hollows of different stacking aren't told apart.", "search": "The learned potential PET-MAD began 18 scans and 40 guesses with the bonds half made, and refined the lowest, which it also tried at 24 other places. Another learned potential climbed from 32 copies of the lowest tops. DFT tried 4 of the lowest paths, and a lower one may exist. Moves between sites and conformers are taken to be faster than the step. One calculator jumped between all these structures, which is the likely cause of any warning on its trajectory's energy.", "known_errors": ["Against 15 barriers of small molecules on Ru, Rh, Ir and NiAl, derived from measurements (three are those of functionals that match molecular beams, one of them RPBE), the mean absolute error was 0.41 eV (46% of the mean size) in rev-vdW-DF2, 0.50 (55%) in r²SCAN+rVV10, 0.35 (39%) in optB88-vdW and 0.16 (18%) in RPBE. On average rev-vdW-DF2 put the 7 from the gas 0.56 eV (77%) too low, the 5 splittings on the surface 0.29 eV (31%) too low and the 3 recombinations 0.28 eV (22%) too high. In rev-vdW-DF2, 29 differences between them of over 0.2 eV (0.87 on average) were 58% off, and 86% had the right sign. So rev-vdW-DF2 missed our pass mark (0.2 eV and 25%, with differences under 50% off and 85% right in sign). RPBE met it. Trends between faces are barely tested. No measured case had a halogen, a precursor or a large ligand, or was on Mo or a silicide.", "A random 162 steps were searched again on PET-MAD alone, about three times as hard and from another seed. In rev-vdW-DF2 its top was over 0.1 eV lower (about 14% of a typical barrier) in 24, and that much higher in 11. Only 10 of the lower ones were converged saddles that lead to the products, and those were at most 0.5 eV lower.", "As a test of the program alone, VASP made r²SCAN+rVV10 single points on the same structures for 1099 steps of smaller fragments without spin. Its barriers differed from our DFT code's by a mean 0.004 eV (0.6% of their mean size), and by at most 0.03."], "outcome": "The top is a saddle that was converged on DFT's forces, with a negative curvature along its mode. DFT relaxations from its two sides gave the structures before and after it. Those could stop at 0.05 eV/Å, so either may be a shelf and no true minimum.", "top_above_the_reactants_eV": {"rev-vdW-DF2": 1.31, "r²SCAN+rVV10": 1.45, "optB88-vdW": 1.32, "RPBE": 1.35, "range": "0.14 eV, 10% of their mean size (0.14 eV without RPBE)"}, "reaction_energy_eV": {"rev-vdW-DF2": 0.39, "r²SCAN+rVV10": 0.43, "optB88-vdW": 0.4, "RPBE": 0.69, "range": "0.30 eV, 63% of their mean size (0.04 eV without RPBE)", "signs": "agree"}, "rates": {"about": "By transition-state theory, at kT/h over the highest in free energy of the top and the two sides, with no tunnelling, diffusion or count of equivalent paths. Where two fragments meet, a constant is per site, and is to be multiplied by both coverages. The adsorbate's atoms vibrate harmonically on a rigid slab, with imaginary modes and those under 50 cm⁻¹ raised to that, which understates the entropy of what is loosely bound.", "°C": [200, 300, 400], "forward": {"rev-vdW-DF2_zero_point_change_to_the_top_eV": -0.19, "rev-vdW-DF2_prefactor_over_the_top_at_300_°C_per_s": "5.9e+12", "log10_rate_constant_per_s": {"rev-vdW-DF2": [0.8, 2.9, 4.5], "r²SCAN+rVV10": [-0.7, 1.7, 3.4], "optB88-vdW": [0.7, 2.9, 4.4], "RPBE": [0.4, 2.6, 4.2], "range": [1.5, 1.2, 1.1], "range_without_RPBE": [1.5, 1.2, 1.1]}}, "backward": {"rev-vdW-DF2_zero_point_change_to_the_top_eV": -0.07, "rev-vdW-DF2_prefactor_over_the_top_at_300_°C_per_s": "8.9e+13", "log10_rate_constant_per_s": {"rev-vdW-DF2": [4.7, 6.4, 7.6], "r²SCAN+rVV10": [3.6, 5.5, 6.9], "optB88-vdW": [4.8, 6.5, 7.7], "RPBE": [7.5, 8.7, 9.6], "range": [3.9, 3.2, 2.7], "range_without_RPBE": [1.2, 1.0, 0.8]}}}, "in_rev-vdW-DF2": {"apart": {"CH3CH2CH2*": "C to 1 Si", "CH3CHCH2*": "C to 1 Si and 1 Ti; C to 1 Si", "H*": "H to 1 Si and 1 Ti"}, "along_the_path": {"before": {"eV_against_the_top_on_the_structures_mesh": -1.19, "parting_C4–H6_Å": 1.1, "bonded": "C to 1 Si"}, "top": {"eV_against_the_top_on_the_structures_mesh": 0.0, "parting_C4–H6_Å": 1.79, "bonded": "C to 1 Si; H to 1 Si and 1 Ti"}, "after": {"eV_against_the_top_on_the_structures_mesh": -0.48, "parting_C4–H6_Å": 3.49, "bonded": "H to 1 Si and 1 Ti"}}, "at_the_top": {"bonds_to_the_slab_Å": {"C1–Si(s)": [2.09], "H6–Si(s)": [1.85], "H6–Ti(s)": [1.99]}, "own_bonds_Å": {"C1–C4": 1.42, "C4–C7": 1.49}, "bader_charge_e": -0.57, "bader_charges_e": {"C1": -0.41, "C4": -0.03, "C7": 0.03}, "work_function_eV": {"clean": 4.68, "with_it": 4.14}, "d_band_centre_of_the_bonded_atoms_when_clean_eV": 1.13, "largest_move_of_a_slab_atom_Å": 0.21, "wavenumbers_cm-1": "764i 38 92 106 165 225 334 382 422 683 723 775 880 927 956 977 1135 1167 1209 1339 1361 1410 1425 1442 2900 2976 2982 3016 3036 3068", "structure_Å": "C1 0.00 0.00 2.13; H2 -0.66 0.71 2.64; H3 1.06 0.24 2.24; C4 -0.36 -1.37 2.25; H5 0.45 -2.10 2.25; H6 -0.62 -2.05 0.62; C7 -1.64 -1.78 2.90; H8 -1.52 -1.72 4.00; H9 -1.93 -2.81 2.66; H10 -2.47 -1.11 2.63; Si(s) -0.39 0.49 0.14; Ti(s) -1.69 -1.56 -0.98; Si(s) 0.23 -3.07 -0.67"}}, "run_times": ["a search for a fragment's poses with the learned potential PET-MAD (82 atoms): 561 s on 16 vCPUs (AMD EPYC).", "a search for a step's saddles with the learned potential PET-MAD (82 atoms): 1,573 s on 16 vCPUs (AMD EPYC).", "rev-vdW-DF2 search for a saddle and its ends in our DFT code, with the learned potential PET-MAD choosing the steps, 2 runs (82 atoms): 393 to 676 s each on 16 vCPUs (AMD EPYC).", "rev-vdW-DF2 relaxation of a slab in our DFT code (72 atoms): 25 s on 16 vCPUs (AMD EPYC).", "rev-vdW-DF2 single point on a slab in our DFT code, with a search for lower electronic states, 3 runs (72 to 82 atoms): 14 to 272 s each on 16 vCPUs (AMD EPYC).", "r²SCAN+rVV10 single point on a slab in our DFT code, with a search for lower electronic states, 2 runs (72 to 82 atoms): 85 to 154 s each on 16 vCPUs (AMD EPYC).", "optB88-vdW single point on a slab in our DFT code, with a search for lower electronic states, 2 runs (72 to 82 atoms): 27 to 48 s each on 16 vCPUs (AMD EPYC).", "RPBE single point on a slab in our DFT code, with a search for lower electronic states, 2 runs (72 to 82 atoms): 19 to 26 s each on 16 vCPUs (AMD EPYC).", "searches for saddles and their ends with a learned potential, and not DFT (82 atoms): 22 s on one shared H100.", "rev-vdW-DF2 force constants of an adsorbate by finite differences in our DFT code, 2 runs (82 atoms): 423 to 530 s each on 16 vCPUs (AMD EPYC)."]}